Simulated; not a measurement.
{"material": "amorphous Ga₀.₇La₀.₃O₁.₅ on 4H-SiC", "family": "amorphous insulators on GaN and silicon carbide", "design": {"channel": "4H-SiC", "host": "Ga", "guest": "La", "share": 0.3, "nitrogen": 0}, "what": "one periodic stack of amorphous Ga₀.₇La₀.₃O₁.₅ and 4H-SiC(0001), with two interfaces", "formula": "Ga28La12C120H24O72Si120", "method": "Quenched from the melt with the learned potential PET-MAD, and partly relaxed in r²SCAN with the channel's inner planes held. The barriers use this stack's line-up, HSE06 edges for the channel, and dielectric-dependent PBE0 edges for the vibrating glass. The channel is two mirrored halves, whose backs are capped with hydrogen and face each other across a gap.", "check_against_measurements": {"summary": "Barriers for holes were compared with 18 photoemission values from three groups, mostly of simple oxides on GaN. A change of insulator within one group's values was 0.63 eV off, against 1.03 eV for predicting no change, but among the metal oxides alone it was hardly better than predicting no change. Barriers for electrons failed the same check (1.6 eV off, no better than no change), and oxynitrides, the interface's own dipole and the other properties are unchecked.", "properties": {"barrier for holes": {"bar": "missed, with an error in a change of 0.63 eV, where 0.5 was allowed and predicting no change gives 1.03", "least_change_taken_as_resolved": "0.65 eV"}}, "failed": {"barrier for electrons": "an error in a change of 1.63 eV, against a bar of 0.50 and 1.60 for predicting no change"}}, "known_limit": "Against 12 measured cases on GaN and SiC, ten of this method's conduction edges were within about 0.8 eV, as often high as low. MgO's was about 3 eV too low, and that of an oxide of Al and Ti 1.5 eV too high. So a change in the barrier for electrons between insulators was no better than predicting none.", "caveats": ["By our own rule, a cell is partly crystallised if its cations' strongest Bragg peak is over half a perfect crystal's. Glassy ones have 0.15 to 0.4 of it, and some lie between.", "The hybrid's gaps of these glasses can miss those of real films by about 2 eV either way. Silica's is 9.9 eV against a measured 8.9 (Afanas'ev and Stesmans, 2000), and MgO's barriers on GaN are 2.3 eV for holes and 0.1 for electrons, against a measured 1.2 and 2.8 (Supardan and colleagues, 2019)."], "quench_ps": 14.1, "partly_crystallised": false, "strongest_bragg_peak_of_the_cations": 0.223, "barriers_ev": {"electrons": -0.4, "holes": 2.329}, "r2scan_gap_at_one_k_point_ev": 2.39, "largest_force_left_ev_angstrom": 0.069, "structure_from_learned_potential": {"lattice_angstrom": [[9.228, 5.328, 0.0], [-9.228, 5.328, 0.0], [0.0, 0.0, 45.004]], "sites_fractional": [["Si", 0.9992, 0.4969, 0.6111], ["Si", 0.1661, 0.8359, 0.6085], ["Si", 0.9988, 0.0061, 0.6071], ["Si", 0.1696, 0.3343, 0.6091], ["Si", 0.3343, 0.6685, 0.6104], ["Si", 0.3324, 0.1682, 0.6088], ["Si", 0.5026, 0.5055, 0.6073], ["Si", 0.6649, 0.836, 0.6091], ["Si", 0.4988, 0.0029, 0.6107], ["Si", 0.6678, 0.3358, 0.6092], ["Si", 0.8346, 0.6689, 0.6077], ["Si", 0.8358, 0.1714, 0.6094], ["C", 0.166, 0.6671, 0.5968], ["C", 0.3333, 0.0014, 0.5954], ["C", 0.1674, 0.1681, 0.5941], ["C", 0.3346, 0.5038, 0.5948], ["C", 0.4984, 0.8362, 0.5958], ["C", 0.5006, 0.336, 0.5951], ["C", 0.6688, 0.671, 0.5946], ["C", 0.8307, 0.0024, 0.5948], ["C", 0.666, 0.1679, 0.5958], ["C", 0.8348, 0.5015, 0.5955], ["C", 0.0005, 0.8369, 0.5946], ["C", 0.0025, 0.335, 0.5952], ["Si", 0.1665, 0.6663, 0.5538], ["Si", 0.3335, 0.0002, 0.5532], ["Si", 0.1668, 0.167, 0.5527], ["Si", 0.3332, 0.5008, 0.553], ["Si", 0.4995, 0.8341, 0.5535], ["Si", 0.5, 0.3337, 0.553], ["Si", 0.6669, 0.6674, 0.5527], ["Si", 0.8325, 0.0005, 0.5529], ["Si", 0.6663, 0.1665, 0.5535], ["Si", 0.8336, 0.4999, 0.5533], ["Si", 0.0003, 0.834, 0.5526], ["Si", 0.0004, 0.3337, 0.5534], ["C", 0.1667, 0.5, 0.5391], ["C", 0.3333, 0.8333, 0.5391], ["C", 0.1667, 1.0, 0.5391], ["C", 0.3333, 0.3333, 0.5391], ["C", 0.5, 0.6667, 0.5391], ["C", 0.5, 0.1667, 0.5391], ["C", 0.6667, 0.5, 0.5391], ["C", 0.8333, 0.8333, 0.5391], ["C", 0.6667, 1.0, 0.5391], ["C", 0.8333, 0.3333, 0.5391], ["C", 0.0, 0.6667, 0.5391], ["C", 0.0, 0.1667, 0.5391], ["Si", 0.1667, 0.5, 0.497], ["Si", 0.3333, 0.8333, 0.497], ["Si", 0.1667, 1.0, 0.497], ["Si", 0.3333, 0.3333, 0.497], ["Si", 0.5, 0.6667, 0.497], ["Si", 0.5, 0.1667, 0.497], ["Si", 0.6667, 0.5, 0.497], ["Si", 0.8333, 0.8333, 0.497], ["Si", 0.6667, 1.0, 0.497], ["Si", 0.8333, 0.3333, 0.497], ["Si", 0.0, 0.6667, 0.497], ["Si", 0.0, 0.1667, 0.497], ["C", 0.1667, 0.6667, 0.483], ["C", 0.3333, 0.0, 0.483], ["C", 0.1667, 0.1667, 0.483], ["C", 0.3333, 0.5, 0.483], ["C", 0.5, 0.8333, 0.483], ["C", 0.5, 0.3333, 0.483], ["C", 0.6667, 0.6667, 0.483], ["C", 0.8333, 0.0, 0.483], ["C", 0.6667, 0.1667, 0.483], ["C", 0.8333, 0.5, 0.483], ["C", 0.0, 0.8333, 0.483], ["C", 0.0, 0.3333, 0.483], ["Si", 0.1667, 0.6667, 0.4411], ["Si", 0.3333, 0.0, 0.4411], ["Si", 0.1667, 0.1667, 0.4411], ["Si", 0.3333, 0.5, 0.4411], ["Si", 0.5, 0.8333, 0.4411], ["Si", 0.5, 0.3333, 0.4411], ["Si", 0.6667, 0.6667, 0.4411], ["Si", 0.8333, 0.0, 0.4411], ["Si", 0.6667, 0.1667, 0.4411], ["Si", 0.8333, 0.5, 0.4411], ["Si", 0.0, 0.8333, 0.4411], ["Si", 0.0, 0.3333, 0.4411], ["C", 1.0, 0.5, 0.4272], ["C", 0.1667, 0.8333, 0.4272], ["C", 0.0, 0.0, 0.4272], ["C", 0.1667, 0.3333, 0.4272], ["C", 0.3333, 0.6667, 0.4272], ["C", 0.3333, 0.1667, 0.4272], ["C", 0.5, 0.5, 0.4272], ["C", 0.6667, 0.8333, 0.4272], ["C", 0.5, 1.0, 0.4272], ["C", 0.6667, 0.3333, 0.4272], ["C", 0.8333, 0.6667, 0.4272], ["C", 0.8333, 0.1667, 0.4272], ["Si", 1.0, 0.5, 0.3851], ["Si", 0.1667, 0.8333, 0.3851], ["Si", 0.0, 0.0, 0.3851], ["Si", 0.1667, 0.3333, 0.3851], ["Si", 0.3333, 0.6667, 0.3851], ["Si", 0.3333, 0.1667, 0.3851], ["Si", 0.5, 0.5, 0.3851], ["Si", 0.6667, 0.8333, 0.3851], ["Si", 0.5, 1.0, 0.3851], ["Si", 0.6667, 0.3333, 0.3851], ["Si", 0.8333, 0.6667, 0.3851], ["Si", 0.8333, 0.1667, 0.3851], ["C", 0.1667, 0.6667, 0.3711], ["C", 0.3333, 0.0, 0.3711], ["C", 0.1667, 0.1667, 0.3711], ["C", 0.3333, 0.5, 0.3711], ["C", 0.5, 0.8333, 0.3711], ["C", 0.5, 0.3333, 0.3711], ["C", 0.6667, 0.6667, 0.3711], ["C", 0.8333, 0.0, 0.3711], ["C", 0.6667, 0.1667, 0.3711], ["C", 0.8333, 0.5, 0.3711], ["C", 0.0, 0.8333, 0.3711], ["C", 0.0, 0.3333, 0.3711], ["H", 0.1667, 0.6667, 0.3473], ["H", 0.3333, 0.0, 0.3473], ["H", 0.1667, 0.1667, 0.3473], ["H", 0.3333, 0.5, 0.3473], ["H", 0.5, 0.8333, 0.3473], ["H", 0.5, 0.3333, 0.3473], ["H", 0.6667, 0.6667, 0.3473], ["H", 0.8333, 0.0, 0.3473], ["H", 0.6667, 0.1667, 0.3473], ["H", 0.8333, 0.5, 0.3473], ["H", 0.0, 0.8333, 0.3473], ["H", 0.0, 0.3333, 0.3473], ["Si", 0.9978, 0.4988, 0.0021], ["Si", 0.1638, 0.8341, 0.9999], ["Si", 0.994, 0.9975, 0.0003], ["Si", 0.1636, 0.3276, 0.9983], ["Si", 0.326, 0.663, 0.9989], ["Si", 0.3356, 0.1663, 0.9999], ["Si", 0.4988, 0.5018, 0.9996], ["Si", 0.668, 0.834, 0.0012], ["Si", 0.4966, 0.9959, 0.0], ["Si", 0.6649, 0.3297, 0.0006], ["Si", 0.8328, 0.6623, 0.0014], ["Si", 0.8293, 0.1639, 0.9995], ["C", 0.1648, 0.6675, 0.0143], ["C", 0.3311, 0.9983, 0.0141], ["C", 0.1655, 0.1632, 0.0133], ["C", 0.3302, 0.4979, 0.0128], ["C", 0.4968, 0.8281, 0.0132], ["C", 0.4999, 0.335, 0.0135], ["C", 0.6666, 0.6658, 0.014], ["C", 0.8308, 0.0, 0.0149], ["C", 0.6634, 0.1638, 0.0141], ["C", 0.8304, 0.4964, 0.015], ["C", 0.997, 0.8314, 0.0139], ["C", 0.9984, 0.3308, 0.0133], ["Si", 0.1669, 0.6672, 0.0561], ["Si", 0.3328, 0.9997, 0.0559], ["Si", 0.1665, 0.1662, 0.0555], ["Si", 0.3326, 0.4996, 0.0553], ["Si", 0.4992, 0.8322, 0.0556], ["Si", 0.4998, 0.3337, 0.0558], ["Si", 0.6665, 0.6664, 0.0562], ["Si", 0.833, 0.0003, 0.0563], ["Si", 0.6662, 0.1661, 0.0559], ["Si", 0.8326, 0.4992, 0.0566], ["Si", 0.9997, 0.8332, 0.056], ["Si", 0.9999, 0.3325, 0.0556], ["C", 0.1667, 0.5, 0.0698], ["C", 0.3333, 0.8333, 0.0698], ["C", 0.1667, 1.0, 0.0698], ["C", 0.3333, 0.3333, 0.0698], ["C", 0.5, 0.6667, 0.0698], ["C", 0.5, 0.1667, 0.0698], ["C", 0.6667, 0.5, 0.0698], ["C", 0.8333, 0.8333, 0.0698], ["C", 0.6667, 1.0, 0.0698], ["C", 0.8333, 0.3333, 0.0698], ["C", 0.0, 0.6667, 0.0698], ["C", 0.0, 0.1667, 0.0698], ["Si", 0.1667, 0.5, 0.1119], ["Si", 0.3333, 0.8333, 0.1119], ["Si", 0.1667, 1.0, 0.1119], ["Si", 0.3333, 0.3333, 0.1119], ["Si", 0.5, 0.6667, 0.1119], ["Si", 0.5, 0.1667, 0.1119], ["Si", 0.6667, 0.5, 0.1119], ["Si", 0.8333, 0.8333, 0.1119], ["Si", 0.6667, 1.0, 0.1119], ["Si", 0.8333, 0.3333, 0.1119], ["Si", 0.0, 0.6667, 0.1119], ["Si", 0.0, 0.1667, 0.1119], ["C", 0.1667, 0.6667, 0.1259], ["C", 0.3333, 0.0, 0.1259], ["C", 0.1667, 0.1667, 0.1259], ["C", 0.3333, 0.5, 0.1259], ["C", 0.5, 0.8333, 0.1259], ["C", 0.5, 0.3333, 0.1259], ["C", 0.6667, 0.6667, 0.1259], ["C", 0.8333, 0.0, 0.1259], ["C", 0.6667, 0.1667, 0.1259], ["C", 0.8333, 0.5, 0.1259], ["C", 0.0, 0.8333, 0.1259], ["C", 0.0, 0.3333, 0.1259], ["Si", 0.1667, 0.6667, 0.1679], ["Si", 0.3333, 0.0, 0.1679], ["Si", 0.1667, 0.1667, 0.1679], ["Si", 0.3333, 0.5, 0.1679], ["Si", 0.5, 0.8333, 0.1679], ["Si", 0.5, 0.3333, 0.1679], ["Si", 0.6667, 0.6667, 0.1679], ["Si", 0.8333, 0.0, 0.1679], ["Si", 0.6667, 0.1667, 0.1679], ["Si", 0.8333, 0.5, 0.1679], ["Si", 0.0, 0.8333, 0.1679], ["Si", 0.0, 0.3333, 0.1679], ["C", 1.0, 0.5, 0.1817], ["C", 0.1667, 0.8333, 0.1817], ["C", 0.0, 0.0, 0.1817], ["C", 0.1667, 0.3333, 0.1817], ["C", 0.3333, 0.6667, 0.1817], ["C", 0.3333, 0.1667, 0.1817], ["C", 0.5, 0.5, 0.1817], ["C", 0.6667, 0.8333, 0.1817], ["C", 0.5, 1.0, 0.1817], ["C", 0.6667, 0.3333, 0.1817], ["C", 0.8333, 0.6667, 0.1817], ["C", 0.8333, 0.1667, 0.1817], ["Si", 1.0, 0.5, 0.2238], ["Si", 0.1667, 0.8333, 0.2238], ["Si", 0.0, 0.0, 0.2238], ["Si", 0.1667, 0.3333, 0.2238], ["Si", 0.3333, 0.6667, 0.2238], ["Si", 0.3333, 0.1667, 0.2238], ["Si", 0.5, 0.5, 0.2238], ["Si", 0.6667, 0.8333, 0.2238], ["Si", 0.5, 1.0, 0.2238], ["Si", 0.6667, 0.3333, 0.2238], ["Si", 0.8333, 0.6667, 0.2238], ["Si", 0.8333, 0.1667, 0.2238], ["C", 0.1667, 0.6667, 0.2378], ["C", 0.3333, 0.0, 0.2378], ["C", 0.1667, 0.1667, 0.2378], ["C", 0.3333, 0.5, 0.2378], ["C", 0.5, 0.8333, 0.2378], ["C", 0.5, 0.3333, 0.2378], ["C", 0.6667, 0.6667, 0.2378], ["C", 0.8333, 0.0, 0.2378], ["C", 0.6667, 0.1667, 0.2378], ["C", 0.8333, 0.5, 0.2378], ["C", 0.0, 0.8333, 0.2378], ["C", 0.0, 0.3333, 0.2378], ["H", 0.1667, 0.6667, 0.2616], ["H", 0.3333, 0.0, 0.2616], ["H", 0.1667, 0.1667, 0.2616], ["H", 0.3333, 0.5, 0.2616], ["H", 0.5, 0.8333, 0.2616], ["H", 0.5, 0.3333, 0.2616], ["H", 0.6667, 0.6667, 0.2616], ["H", 0.8333, 0.0, 0.2616], ["H", 0.6667, 0.1667, 0.2616], ["H", 0.8333, 0.5, 0.2616], ["H", 0.0, 0.8333, 0.2616], ["H", 0.0, 0.3333, 0.2616], ["O", 0.7824, 0.589, 0.8605], ["Ga", 0.1499, 0.6781, 0.9432], ["O", 0.6609, 0.4408, 0.9171], ["O", 0.957, 0.8695, 0.6976], ["O", 0.1821, 0.4592, 0.7478], ["La", 0.9876, 0.5209, 0.7525], ["O", 0.9252, 0.4877, 0.7036], ["O", 0.155, 0.8323, 0.9631], ["O", 0.6548, 0.8306, 0.6455], ["Ga", 0.6151, 0.8048, 0.8827], ["O", 0.856, 0.2707, 0.7639], ["O", 0.4246, 0.0671, 0.7081], ["La", 0.8135, 0.006, 0.6821], ["O", 0.5009, 0.3242, 0.6876], ["Ga", 0.2121, 0.1747, 0.7724], ["O", 0.0127, 0.0806, 0.7749], ["O", 0.1639, 0.8134, 0.7351], ["Ga", 0.5837, 0.7474, 0.7271], ["Ga", 0.8272, 0.4864, 0.9414], ["O", 0.8758, 0.5035, 0.8089], ["O", 0.3439, 0.4599, 0.6931], ["O", 0.5206, 0.3694, 0.8564], ["Ga", 0.2725, 0.8729, 0.77], ["O", 0.1508, 0.1464, 0.8429], ["Ga", 0.1802, 0.3531, 0.7145], ["O", 0.0259, 0.3298, 0.8164], ["O", 0.3385, 0.1757, 0.6452], ["Ga", 0.175, 0.0022, 0.8283], ["O", 0.5068, 0.5983, 0.7541], ["La", 0.6317, 0.1175, 0.7449], ["O", 0.5369, 0.8892, 0.8557], ["O", 0.4811, 0.1156, 0.9103], ["Ga", 0.6806, 0.6726, 0.9459], ["O", 0.9988, 0.2523, 0.6991], ["Ga", 0.6157, 0.5226, 0.8848], ["O", 0.6449, 0.6863, 0.6947], ["O", 0.1338, 0.3959, 0.8824], ["Ga", 0.933, 0.185, 0.7875], ["O", 0.7962, 0.6105, 0.7451], ["O", 0.3677, 0.6115, 0.8096], ["O", 0.156, 0.8416, 0.6458], ["Ga", 0.6797, 0.4587, 0.8276], ["O", 0.6718, 0.337, 0.6457], ["Ga", 0.3514, 0.3437, 0.6624], ["O", 0.1476, 0.7063, 0.7896], ["La", 0.5474, 0.1254, 0.8593], ["O", 0.4622, 0.9247, 0.7749], ["La", 0.9378, 0.136, 0.8613], ["La", 0.3169, 0.4125, 0.8421], ["Ga", 0.8095, 0.0101, 0.94], ["O", 0.3528, 0.2965, 0.9134], ["O", 0.5099, 0.5219, 0.9625], ["O", 0.4909, 0.987, 0.9647], ["La", 0.7401, 0.5321, 0.6876], ["O", 0.8236, 0.6455, 0.9638], ["O", 0.2891, 0.7959, 0.9116], ["Ga", 0.5524, 0.1773, 0.6711], ["O", 0.6845, 0.8336, 0.9641], ["O", 0.7126, 0.1943, 0.694], ["Ga", 0.474, 0.9514, 0.9261], ["O", 0.67, 0.3327, 0.9638], ["O", 0.0522, 0.8603, 0.8905], ["O", 0.7741, 0.0916, 0.8143], ["O", 0.1663, 0.3196, 0.9625], ["O", 0.9922, 0.5132, 0.9658], ["Ga", 0.411, 0.2274, 0.7213], ["Ga", 0.3288, 0.5131, 0.7747], ["O", 0.2967, 0.9625, 0.8508], ["La", 0.2914, 0.8263, 0.6875], ["O", 0.3002, 0.6539, 0.9621], ["O", 0.9444, 0.0713, 0.91], ["O", 0.8461, 0.6807, 0.6445], ["O", 0.5494, 0.3147, 0.7508], ["O", 0.1851, 0.3289, 0.6445], ["Ga", 0.0354, 0.6679, 0.8218], ["O", 0.6453, 0.2697, 0.8175], ["Ga", 0.1934, 0.8166, 0.8786], ["O", 0.3166, 0.3448, 0.7905], ["Ga", 0.009, 0.4695, 0.8798], ["O", 0.0029, 0.823, 0.8284], ["O", 0.9882, 0.0028, 0.6438], ["Ga", 0.617, 0.505, 0.7642], ["O", 0.629, 0.5601, 0.8028], ["La", 0.5824, 0.831, 0.8101], ["O", 0.3449, 0.6765, 0.6472], ["O", 0.78, 0.8688, 0.8566], ["Ga", 0.8397, 0.3158, 0.8208], ["Ga", 0.892, 0.786, 0.8652], ["O", 0.4882, 0.0085, 0.6477], ["O", 0.5065, 0.5148, 0.6443], ["Ga", 0.4976, 0.2716, 0.9337], ["La", 0.2968, 0.4687, 0.9247], ["O", 0.2327, 0.2049, 0.7311], ["O", 0.4731, 0.7895, 0.7019], ["O", 0.9931, 0.4846, 0.647], ["O", 0.1054, 0.642, 0.8575], ["La", 0.1474, 0.058, 0.9271], ["O", 0.6338, 0.9372, 0.9136], ["O", 0.9759, 0.9904, 0.9644], ["O", 0.4819, 0.5975, 0.88], ["O", 0.8425, 0.1764, 0.6457], ["Ga", 0.9987, 0.8516, 0.6598], ["Ga", 0.9086, 0.3397, 0.6765], ["O", 0.7199, 0.7214, 0.9074], ["O", 0.9908, 0.5595, 0.9143], ["O", 0.2314, 0.0194, 0.7871], ["O", 0.738, 0.9191, 0.7402], ["La", 0.9505, 0.8602, 0.7466], ["Ga", 0.4935, 0.666, 0.6687], ["O", 0.8193, 0.1527, 0.9636], ["O", 0.3517, 0.1698, 0.9638], ["O", 0.8412, 0.3126, 0.8642]]}, "structure_after_r2scan": {"lattice_angstrom": [[9.228, 5.328, 0.0], [-9.228, 5.328, 0.0], [0.0, 0.0, 45.004]], "sites_fractional": [["Si", 0.0005, 0.4969, 0.6108], ["Si", 0.1686, 0.8352, 0.6081], ["Si", 0.0006, 0.0058, 0.6068], ["Si", 0.1711, 0.3347, 0.6091], ["Si", 0.3362, 0.6687, 0.6103], ["Si", 0.3331, 0.1679, 0.6088], ["Si", 0.5036, 0.5051, 0.6072], ["Si", 0.6664, 0.8362, 0.6089], ["Si", 0.5011, 0.004, 0.6105], ["Si", 0.6696, 0.3363, 0.6089], ["Si", 0.8357, 0.6684, 0.6076], ["Si", 0.8383, 0.1718, 0.6092], ["C", 0.1675, 0.6668, 0.5966], ["C", 0.335, 0.0017, 0.5954], ["C", 0.1684, 0.1682, 0.594], ["C", 0.336, 0.504, 0.5947], ["C", 0.5002, 0.8369, 0.5957], ["C", 0.5017, 0.3357, 0.5951], ["C", 0.67, 0.6709, 0.5947], ["C", 0.8324, 0.0025, 0.5948], ["C", 0.6682, 0.1684, 0.5958], ["C", 0.8361, 0.5018, 0.5953], ["C", 0.0022, 0.8365, 0.5945], ["C", 0.004, 0.3354, 0.5951], ["Si", 0.1668, 0.6661, 0.5537], ["Si", 0.3338, 0.0003, 0.5532], ["Si", 0.167, 0.167, 0.5527], ["Si", 0.3334, 0.5008, 0.5531], ["Si", 0.4998, 0.8342, 0.5535], ["Si", 0.5001, 0.3336, 0.5531], ["Si", 0.6671, 0.6674, 0.5528], ["Si", 0.8327, 0.0006, 0.5529], ["Si", 0.6667, 0.1665, 0.5535], ["Si", 0.8338, 0.4999, 0.5532], ["Si", 0.0005, 0.8338, 0.5526], ["Si", 0.0008, 0.3337, 0.5533], ["C", 0.1667, 0.5, 0.5391], ["C", 0.3333, 0.8333, 0.5391], ["C", 0.1667, 1.0, 0.5391], ["C", 0.3333, 0.3333, 0.5391], ["C", 0.5, 0.6667, 0.5391], ["C", 0.5, 0.1667, 0.5391], ["C", 0.6667, 0.5, 0.5391], ["C", 0.8333, 0.8333, 0.5391], ["C", 0.6667, 1.0, 0.5391], ["C", 0.8333, 0.3333, 0.5391], ["C", 0.0, 0.6667, 0.5391], ["C", 0.0, 0.1667, 0.5391], ["Si", 0.1667, 0.5, 0.497], ["Si", 0.3333, 0.8333, 0.497], ["Si", 0.1667, 1.0, 0.497], ["Si", 0.3333, 0.3333, 0.497], ["Si", 0.5, 0.6667, 0.497], ["Si", 0.5, 0.1667, 0.497], ["Si", 0.6667, 0.5, 0.497], ["Si", 0.8333, 0.8333, 0.497], ["Si", 0.6667, 1.0, 0.497], ["Si", 0.8333, 0.3333, 0.497], ["Si", 0.0, 0.6667, 0.497], ["Si", 0.0, 0.1667, 0.497], ["C", 0.1667, 0.6667, 0.483], ["C", 0.3333, 0.0, 0.483], ["C", 0.1667, 0.1667, 0.483], ["C", 0.3333, 0.5, 0.483], ["C", 0.5, 0.8333, 0.483], ["C", 0.5, 0.3333, 0.483], ["C", 0.6667, 0.6667, 0.483], ["C", 0.8333, 0.0, 0.483], ["C", 0.6667, 0.1667, 0.483], ["C", 0.8333, 0.5, 0.483], ["C", 0.0, 0.8333, 0.483], ["C", 0.0, 0.3333, 0.483], ["Si", 0.1667, 0.6667, 0.4411], ["Si", 0.3333, 0.0, 0.4411], ["Si", 0.1667, 0.1667, 0.4411], ["Si", 0.3333, 0.5, 0.4411], ["Si", 0.5, 0.8333, 0.4411], ["Si", 0.5, 0.3333, 0.4411], ["Si", 0.6667, 0.6667, 0.4411], ["Si", 0.8333, 0.0, 0.4411], ["Si", 0.6667, 0.1667, 0.4411], ["Si", 0.8333, 0.5, 0.4411], ["Si", 0.0, 0.8333, 0.4411], ["Si", 0.0, 0.3333, 0.4411], ["C", 1.0, 0.5, 0.4272], ["C", 0.1667, 0.8333, 0.4272], ["C", 0.0, 0.0, 0.4272], ["C", 0.1667, 0.3333, 0.4272], ["C", 0.3333, 0.6667, 0.4272], ["C", 0.3333, 0.1667, 0.4272], ["C", 0.5, 0.5, 0.4272], ["C", 0.6667, 0.8333, 0.4272], ["C", 0.5, 1.0, 0.4272], ["C", 0.6667, 0.3333, 0.4272], ["C", 0.8333, 0.6667, 0.4272], ["C", 0.8333, 0.1667, 0.4272], ["Si", 1.0, 0.5, 0.3851], ["Si", 0.1667, 0.8333, 0.3851], ["Si", 0.0, 0.0, 0.3851], ["Si", 0.1667, 0.3333, 0.3851], ["Si", 0.3333, 0.6667, 0.3851], ["Si", 0.3333, 0.1667, 0.3851], ["Si", 0.5, 0.5, 0.3851], ["Si", 0.6667, 0.8333, 0.3851], ["Si", 0.5, 1.0, 0.3851], ["Si", 0.6667, 0.3333, 0.3851], ["Si", 0.8333, 0.6667, 0.3851], ["Si", 0.8333, 0.1667, 0.3851], ["C", 0.1667, 0.6667, 0.3711], ["C", 0.3333, 0.0, 0.3711], ["C", 0.1667, 0.1667, 0.3711], ["C", 0.3333, 0.5, 0.3711], ["C", 0.5, 0.8333, 0.3711], ["C", 0.5, 0.3333, 0.3711], ["C", 0.6667, 0.6667, 0.3711], ["C", 0.8333, 0.0, 0.3711], ["C", 0.6667, 0.1667, 0.3711], ["C", 0.8333, 0.5, 0.3711], ["C", 0.0, 0.8333, 0.3711], ["C", 0.0, 0.3333, 0.3711], ["H", 0.1667, 0.6667, 0.3473], ["H", 0.3333, 0.0, 0.3473], ["H", 0.1667, 0.1667, 0.3473], ["H", 0.3333, 0.5, 0.3473], ["H", 0.5, 0.8333, 0.3473], ["H", 0.5, 0.3333, 0.3473], ["H", 0.6667, 0.6667, 0.3473], ["H", 0.8333, 0.0, 0.3473], ["H", 0.6667, 0.1667, 0.3473], ["H", 0.8333, 0.5, 0.3473], ["H", 0.0, 0.8333, 0.3473], ["H", 0.0, 0.3333, 0.3473], ["Si", 0.9976, 0.4978, 0.0019], ["Si", 0.1641, 0.8332, 0.9998], ["Si", 0.9944, 0.9966, 0.0004], ["Si", 0.1638, 0.3269, 0.9984], ["Si", 0.3262, 0.6619, 0.9989], ["Si", 0.3358, 0.1651, 1.0], ["Si", 0.4989, 0.5006, 0.9997], ["Si", 0.6679, 0.8331, 0.0013], ["Si", 0.4969, 0.9948, 0.0], ["Si", 0.6645, 0.3286, 0.0007], ["Si", 0.8333, 0.6613, 0.0012], ["Si", 0.8295, 0.1634, 0.9994], ["C", 0.1648, 0.6665, 0.0142], ["C", 0.3316, 0.9974, 0.014], ["C", 0.1657, 0.1624, 0.0133], ["C", 0.3305, 0.4972, 0.0128], ["C", 0.497, 0.8274, 0.0132], ["C", 0.4998, 0.3341, 0.0135], ["C", 0.6669, 0.6649, 0.0139], ["C", 0.8311, 0.9994, 0.0148], ["C", 0.6635, 0.1629, 0.014], ["C", 0.8304, 0.4954, 0.0149], ["C", 0.9973, 0.8306, 0.0138], ["C", 0.9985, 0.3303, 0.0132], ["Si", 0.1669, 0.6671, 0.056], ["Si", 0.3327, 0.9994, 0.0558], ["Si", 0.1665, 0.1659, 0.0555], ["Si", 0.3327, 0.4994, 0.0553], ["Si", 0.4991, 0.8319, 0.0556], ["Si", 0.4998, 0.3335, 0.0558], ["Si", 0.6666, 0.6663, 0.0561], ["Si", 0.833, 0.0003, 0.0562], ["Si", 0.6662, 0.1659, 0.0558], ["Si", 0.8325, 0.499, 0.0565], ["Si", 0.9997, 0.833, 0.0559], ["Si", 0.9998, 0.3324, 0.0555], ["C", 0.1667, 0.5, 0.0698], ["C", 0.3333, 0.8333, 0.0698], ["C", 0.1667, 1.0, 0.0698], ["C", 0.3333, 0.3333, 0.0698], ["C", 0.5, 0.6667, 0.0698], ["C", 0.5, 0.1667, 0.0698], ["C", 0.6667, 0.5, 0.0698], ["C", 0.8333, 0.8333, 0.0698], ["C", 0.6667, 1.0, 0.0698], ["C", 0.8333, 0.3333, 0.0698], ["C", 0.0, 0.6667, 0.0698], ["C", 0.0, 0.1667, 0.0698], ["Si", 0.1667, 0.5, 0.1119], ["Si", 0.3333, 0.8333, 0.1119], ["Si", 0.1667, 1.0, 0.1119], ["Si", 0.3333, 0.3333, 0.1119], ["Si", 0.5, 0.6667, 0.1119], ["Si", 0.5, 0.1667, 0.1119], ["Si", 0.6667, 0.5, 0.1119], ["Si", 0.8333, 0.8333, 0.1119], ["Si", 0.6667, 1.0, 0.1119], ["Si", 0.8333, 0.3333, 0.1119], ["Si", 0.0, 0.6667, 0.1119], ["Si", 0.0, 0.1667, 0.1119], ["C", 0.1667, 0.6667, 0.1259], ["C", 0.3333, 0.0, 0.1259], ["C", 0.1667, 0.1667, 0.1259], ["C", 0.3333, 0.5, 0.1259], ["C", 0.5, 0.8333, 0.1259], ["C", 0.5, 0.3333, 0.1259], ["C", 0.6667, 0.6667, 0.1259], ["C", 0.8333, 0.0, 0.1259], ["C", 0.6667, 0.1667, 0.1259], ["C", 0.8333, 0.5, 0.1259], ["C", 0.0, 0.8333, 0.1259], ["C", 0.0, 0.3333, 0.1259], ["Si", 0.1667, 0.6667, 0.1679], ["Si", 0.3333, 0.0, 0.1679], ["Si", 0.1667, 0.1667, 0.1679], ["Si", 0.3333, 0.5, 0.1679], ["Si", 0.5, 0.8333, 0.1679], ["Si", 0.5, 0.3333, 0.1679], ["Si", 0.6667, 0.6667, 0.1679], ["Si", 0.8333, 0.0, 0.1679], ["Si", 0.6667, 0.1667, 0.1679], ["Si", 0.8333, 0.5, 0.1679], ["Si", 0.0, 0.8333, 0.1679], ["Si", 0.0, 0.3333, 0.1679], ["C", 1.0, 0.5, 0.1817], ["C", 0.1667, 0.8333, 0.1817], ["C", 0.0, 0.0, 0.1817], ["C", 0.1667, 0.3333, 0.1817], ["C", 0.3333, 0.6667, 0.1817], ["C", 0.3333, 0.1667, 0.1817], ["C", 0.5, 0.5, 0.1817], ["C", 0.6667, 0.8333, 0.1817], ["C", 0.5, 1.0, 0.1817], ["C", 0.6667, 0.3333, 0.1817], ["C", 0.8333, 0.6667, 0.1817], ["C", 0.8333, 0.1667, 0.1817], ["Si", 1.0, 0.5, 0.2238], ["Si", 0.1667, 0.8333, 0.2238], ["Si", 0.0, 0.0, 0.2238], ["Si", 0.1667, 0.3333, 0.2238], ["Si", 0.3333, 0.6667, 0.2238], ["Si", 0.3333, 0.1667, 0.2238], ["Si", 0.5, 0.5, 0.2238], ["Si", 0.6667, 0.8333, 0.2238], ["Si", 0.5, 1.0, 0.2238], ["Si", 0.6667, 0.3333, 0.2238], ["Si", 0.8333, 0.6667, 0.2238], ["Si", 0.8333, 0.1667, 0.2238], ["C", 0.1667, 0.6667, 0.2378], ["C", 0.3333, 0.0, 0.2378], ["C", 0.1667, 0.1667, 0.2378], ["C", 0.3333, 0.5, 0.2378], ["C", 0.5, 0.8333, 0.2378], ["C", 0.5, 0.3333, 0.2378], ["C", 0.6667, 0.6667, 0.2378], ["C", 0.8333, 0.0, 0.2378], ["C", 0.6667, 0.1667, 0.2378], ["C", 0.8333, 0.5, 0.2378], ["C", 0.0, 0.8333, 0.2378], ["C", 0.0, 0.3333, 0.2378], ["H", 0.1667, 0.6667, 0.2616], ["H", 0.3333, 0.0, 0.2616], ["H", 0.1667, 0.1667, 0.2616], ["H", 0.3333, 0.5, 0.2616], ["H", 0.5, 0.8333, 0.2616], ["H", 0.5, 0.3333, 0.2616], ["H", 0.6667, 0.6667, 0.2616], ["H", 0.8333, 0.0, 0.2616], ["H", 0.6667, 0.1667, 0.2616], ["H", 0.8333, 0.5, 0.2616], ["H", 0.0, 0.8333, 0.2616], ["H", 0.0, 0.3333, 0.2616], ["O", 0.7894, 0.5874, 0.8608], ["Ga", 0.1514, 0.6768, 0.9433], ["O", 0.6647, 0.4351, 0.916], ["O", 0.971, 0.8722, 0.6969], ["O", 0.1956, 0.4607, 0.7484], ["La", 0.0004, 0.5227, 0.7526], ["O", 0.9383, 0.4897, 0.7039], ["O", 0.1557, 0.8313, 0.9629], ["O", 0.6587, 0.8321, 0.6455], ["Ga", 0.6229, 0.806, 0.8833], ["O", 0.8679, 0.275, 0.7656], ["O", 0.4395, 0.07, 0.7094], ["La", 0.8249, 0.0058, 0.6812], ["O", 0.5092, 0.3228, 0.6871], ["Ga", 0.2279, 0.1787, 0.7732], ["O", 0.0277, 0.0841, 0.7744], ["O", 0.1791, 0.8182, 0.7354], ["Ga", 0.5956, 0.7522, 0.7264], ["Ga", 0.8287, 0.4847, 0.9413], ["O", 0.8871, 0.5031, 0.8089], ["O", 0.3504, 0.4555, 0.6936], ["O", 0.5251, 0.3743, 0.8555], ["Ga", 0.2884, 0.8753, 0.7703], ["O", 0.1561, 0.144, 0.8425], ["Ga", 0.1895, 0.3508, 0.7155], ["O", 0.0378, 0.33, 0.8171], ["O", 0.3364, 0.1734, 0.6451], ["Ga", 0.1834, 0.0009, 0.8283], ["O", 0.5251, 0.609, 0.7547], ["La", 0.6495, 0.1138, 0.7439], ["O", 0.553, 0.8987, 0.8562], ["O", 0.4822, 0.1129, 0.9108], ["Ga", 0.6812, 0.6721, 0.9466], ["O", 0.009, 0.2531, 0.6995], ["Ga", 0.6208, 0.5235, 0.8847], ["O", 0.6536, 0.6861, 0.6944], ["O", 0.1394, 0.3961, 0.8827], ["Ga", 0.9486, 0.1873, 0.7878], ["O", 0.8169, 0.6215, 0.7449], ["O", 0.3792, 0.6131, 0.8098], ["O", 0.1611, 0.8386, 0.6455], ["Ga", 0.6879, 0.4603, 0.8276], ["O", 0.6765, 0.3388, 0.6453], ["Ga", 0.354, 0.3423, 0.6622], ["O", 0.1602, 0.7087, 0.7894], ["La", 0.5544, 0.1306, 0.8603], ["O", 0.4766, 0.9249, 0.7745], ["La", 0.9428, 0.1331, 0.8614], ["La", 0.3177, 0.4128, 0.8428], ["Ga", 0.8166, 0.0108, 0.9407], ["O", 0.3555, 0.2939, 0.9134], ["O", 0.5104, 0.5198, 0.9624], ["O", 0.4918, 0.9849, 0.9648], ["La", 0.7495, 0.531, 0.6874], ["O", 0.8239, 0.6437, 0.9636], ["O", 0.2935, 0.7958, 0.912], ["Ga", 0.563, 0.1803, 0.6711], ["O", 0.6857, 0.8327, 0.9642], ["O", 0.7242, 0.1998, 0.6935], ["Ga", 0.4788, 0.9496, 0.9263], ["O", 0.6698, 0.3322, 0.9638], ["O", 0.06, 0.8604, 0.8899], ["O", 0.7876, 0.0911, 0.8139], ["O", 0.1667, 0.3191, 0.9625], ["O", 0.9923, 0.5132, 0.9656], ["Ga", 0.4281, 0.2329, 0.7218], ["Ga", 0.3457, 0.5169, 0.7748], ["O", 0.3052, 0.9614, 0.8509], ["La", 0.3024, 0.8319, 0.6869], ["O", 0.3003, 0.6506, 0.962], ["O", 0.9477, 0.0685, 0.91], ["O", 0.8486, 0.6802, 0.6445], ["O", 0.5712, 0.329, 0.7498], ["O", 0.1884, 0.3311, 0.6445], ["Ga", 0.0467, 0.667, 0.8216], ["O", 0.6538, 0.2709, 0.8186], ["Ga", 0.2013, 0.8156, 0.8786], ["O", 0.3327, 0.3493, 0.7909], ["Ga", 0.0135, 0.4684, 0.8799], ["O", 0.0121, 0.8212, 0.828], ["O", 0.9922, 0.0007, 0.6435], ["Ga", 0.6383, 0.5165, 0.7641], ["O", 0.6517, 0.5714, 0.8025], ["La", 0.594, 0.8315, 0.8112], ["O", 0.3487, 0.6764, 0.6471], ["O", 0.7874, 0.8662, 0.8568], ["Ga", 0.8481, 0.3143, 0.8202], ["Ga", 0.9008, 0.7841, 0.8645], ["O", 0.4928, 0.0111, 0.6477], ["O", 0.5076, 0.5137, 0.6442], ["Ga", 0.5007, 0.2705, 0.9342], ["La", 0.2997, 0.4663, 0.9255], ["O", 0.2468, 0.2049, 0.7318], ["O", 0.4753, 0.7823, 0.7015], ["O", 0.9948, 0.485, 0.6468], ["O", 0.1142, 0.641, 0.8576], ["La", 0.1511, 0.0535, 0.9276], ["O", 0.6391, 0.9365, 0.9141], ["O", 0.9769, 0.9896, 0.9642], ["O", 0.4869, 0.5999, 0.8795], ["O", 0.8491, 0.1764, 0.6455], ["Ga", 0.005, 0.8502, 0.6588], ["Ga", 0.9211, 0.3415, 0.6764], ["O", 0.7201, 0.7162, 0.9079], ["O", 0.9946, 0.559, 0.914], ["O", 0.2456, 0.0217, 0.7874], ["O", 0.7453, 0.9327, 0.7371], ["La", 0.9794, 0.8685, 0.7454], ["Ga", 0.5002, 0.6671, 0.6683], ["O", 0.8221, 0.154, 0.9634], ["O", 0.352, 0.1683, 0.9638], ["O", 0.8492, 0.3104, 0.864]]}, "definitions": "The barrier for holes is the channel's valence edge less the insulator's, and that for electrons is the insulator's conduction edge less the channel's. By our own rule, the glass's valence edge passes over one filled level for every 20 anions, which in oxides usually puts it 0.2 to 0.7 eV under the highest, and with nitrogen can put it further. Its conduction edge passes over up to as many empty levels that are spread over fewer than ten atoms.", "run_times": ["r²SCAN and HSE06 on the channel's crystal (8 atoms): 8 s on 16 vCPUs (Intel Xeon).", "melt, quench and vibrations of the glass with PET-MAD, 6 runs (110 atoms): 2,266 to 2,457 s each on 4 vCPUs (AMD EPYC).", "r²SCAN relaxation of the glass in the DFT code, 6 runs (110 atoms): 172 to 294 s each on 16 vCPUs (AMD EPYC, Intel Xeon).", "levels of the glass in the DFT code, once with HSE06 and twice with dielectric-dependent PBE0, 6 runs (110 atoms): 344 to 837 s each on 16 vCPUs (AMD EPYC, Intel Xeon).", "melt and quench of the insulator on the channel with PET-MAD, 10 runs (280 atoms): 800 to 2,913 s each on 16 vCPUs (AMD EPYC).", "r²SCAN relaxation of the stack in the DFT code, 10 runs (376 atoms): 217 to 989 s each on 16 vCPUs (AMD EPYC, Intel Xeon)."]}